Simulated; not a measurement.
{"formula": "TiBi", "space_group": "P4/nmm", "property": "electric field gradients and quadrupole couplings", "method": {"name": "r²SCAN+rVV10", "program": "dft", "known_error": "In our tests on 74 crystals, 83 quadrupole couplings of various elements lay typically 10% from the measured ones, and within 25% four times in five, though small ones can be far off."}, "notes": ["The gradients are for atoms at rest. Vzz is the tensor's principal value of largest size. A coupling is the size of eQVzz/h, for the isotope's tabulated quadrupole moment Q (Stone, IAEA, INDC(NDS)-0833, 2021, and for Bi arXiv:2503.19488). The gradients are calculated with harder PAW data than usual, which can change the gradients at elements other than Bi by about a tenth.", "Spin–orbit coupling is left out, which can move the gradients at and beside Bi. In our tests it moved some heavy elements' by next to nothing, and Bi's in Bi₂Se₃ by over half."], "caution": "Some of these results are doubtful; see the notes after them.", "values": {"sites": {"Ti": {"Vzz_1e21_V_per_m2": 3.15, "asymmetry": 0.0, "isotope": "49Ti", "quadrupole_coupling_size_MHz": 18.8, "highest_NQR_line_MHz": 4.04}, "Bi": {"Vzz_1e21_V_per_m2": -26.1, "asymmetry": 0.0, "Vzz_axis": "along c (towards a neighbouring Ti)", "isotope": "209Bi", "quadrupole_coupling_size_MHz": 267, "highest_NQR_line_MHz": 44.5}}}, "structure": {"origin_choice": 2, "cell": {"a": 3.527, "c": 7.797}, "sites": [["Ti", "2c", 0.25, 0.25, 0.0919], ["Bi", "2c", 0.25, 0.25, 0.7103]], "relaxed_in": "r²SCAN+rVV10", "starting_structure": "a calculated one from the Open Quantum Materials Database"}, "ground_state": {"method": "r²SCAN+rVV10", "program": "dft", "energy_above_hull_meV_per_atom": 37, "magnetic_order": "none"}, "notes_on_the_results": {"notes": ["By Löwdin's projections, Bi's p orbital along the axis of Vzz holds 1.25 electrons, and the two across it 1.12 each on average. These counts move charge from anions to cations, so they compare only between sites with like neighbours, and to about 0.03 electron. In our tests an imbalance of under 0.2 electron followed the gradient poorly.", "At Ti, a coarser mesh of k-points may change the gradient by up to a quarter, or by 0.04 × 10²¹ V/m² where it is small.", "The remaining notes are on the crystal's structure and ground state.", "Another structure of this formula, one built by analogy with a form of TiSb, in space group P6_3/mmc, lies 8 meV per atom below the crystal."]}, "run_times": {"this_property": ["r²SCAN+rVV10 single point with electric field gradients, 2 runs (4 atoms, 800 eV cutoff): 18 s (10,240 k-points) and 26 s (4,046 k-points) on 16 vCPUs.", "r²SCAN+rVV10 single point (4 atoms, 2,250 k-points): 42 s on 4 vCPUs (Intel Xeon).", "Together these used 15 vCPU-minutes."]}}